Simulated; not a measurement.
{"formula": "MgZn3O4", "space_group": "Cm", "property": "point defect", "of": {"defect": "Cl on O's site", "site": ["O", "2a", 0.3064, 0, 0.3042]}, "method": {"name": "r²SCAN supercell at one k-point, searched from several starting structures in PBEsol, corrected for its size, and set against HSE06's band edges", "program": "VASP 6.6.1, with our DFT code for the band edges and the permittivity, and pydefect 0.10.1 for the correction", "known_error": "Twenty donors' levels were 0.15 eV from measured ones on average, but the seven deeper than 0.1 eV were 0.4 off and the worst 1.4; formation energies were 0.5 eV off for Schottky and Frenkel pairs, nearly all in halides, and a like calculation of neutral oxygen vacancies was 0.8 eV off."}, "notes": ["The remaining notes are on the crystal's structure and ground state.", "The gap of an oxide of Zn, Cd, In or tetravalent Sn in r²SCAN is often half the real one."], "caution": "Some of these results are doubtful; see the notes after them.", "structure": {"cell": {"a": 11.784, "b": 3.25, "c": 5.609, "beta": 118.43}, "sites": [["Mg", "2a", 0, 0, 0], ["Zn", "2a", 0.2474, 0, 0.9094], ["Zn", "2a", 0.4985, 0, 0.495], ["Zn", "2a", 0.7481, 0, 0.4147], ["O", "2a", 0.0565, 0, 0.7219], ["O", "2a", 0.3064, 0, 0.3042], ["O", "2a", 0.5571, 0, 0.2204], ["O", "2a", 0.8096, 0, 0.8084]], "relaxed_in": "r²SCAN", "starting_structure": "a calculated one from the Materials Project"}, "values": {"host_band_gap_eV": 3.08, "stable_charges": [1, 0], "transition_levels": [{"charges": "+1/0", "above_valence_band_eV": 3.02, "below_conduction_band_eV": 0.05, "kind": "shallow donor"}], "formation_energy_with_fermi_level_at_valence_band_top_eV": {"+1": -1.82, "0": 1.2}, "formation_energy_with_fermi_level_in_mid_gap_eV": -0.28, "growth_for_these_energies": {"favours_the_defect": "most", "chemical_potentials_from_elements_at_0_K_eV": {"Cl": -2.07, "O": -3.27}, "in_equilibrium_with": ["the phases into which the crystal would decompose, in its place", "elemental Zn", "solid MgO from the Materials Project", "solid ZnCl₂ from the Materials Project"]}}, "ground_state": {"method": "r²SCAN", "program": "our DFT code", "energy_above_hull_meV_per_atom": 25, "magnetic_order": "none"}, "notes_on_the_results": {"notes": ["Charges from +1 to −1 were calculated, in a supercell of 72 atoms whose images lie 9.8 Å apart. There, at one mean-value k-point, away from Γ, VASP relaxed ten defect structures with PBEsol, and then, with r²SCAN, the best at each charge that the defect held. A relaxation stops, often at its first step in the second functional, once it is predicted to gain under 4 meV more in the first or 8 meV in the second, and that gain is counted. One that runs out of steps may have up to 50 meV left. The size correction (after Kumagai and Oba) uses a static permittivity of 7.6 to 8.6 by axis. Of three sites it is on the one that is lowest at a charge of +1, by 0.19 and 0.66 eV in PBEsol. Its other charges were started only there, and on another site its levels may differ. Of the four sites that O has, only three were calculated.", "Aligned by the mean electrostatic potential, HSE06's valence-band top lies 0.92 eV below r²SCAN's, and its conduction-band bottom 0.34 eV above r²SCAN's, whose gap is 1.81 eV with the supercell's settings. Unless it is said below, a deep level stays put while those edges move, so its depth changes by that edge's shift.", "The level (+1/0) is shallow: no deeper state of its electron was found by a search that began in PBEsol, and a hydrogen-like model with a calculated band mass of 0.25 free-electron masses binds it by roughly 0.054 eV.", "At a charge of +1, it has 4 Zn at 2.36 to 2.41 Å, where O had 4 Zn at 1.98 Å.", "These energies put the crystal 25 meV per atom above its competing phases of other formulas, which is within the functional's error, so it is taken as level with them, which narrows the chemical potentials' range or fixes them.", "At a charge of −1 the extra electrons spread widely from each of the search's usual starting structures that settled in PBEsol, whose conduction band lies too low. So four distorted starting structures were relaxed again at a k-point where that band lies 0.98 eV higher. None gave a settled structure with those electrons localised in the gap. A DX centre isn't ruled out.", "Cl₂ and O₂ are taken as no richer than at 1000 K and 1 bar, and all else is at 0 K. With the Fermi level less than 1.82 eV above the valence-band top its energy is below zero, so it would form until it had pushed the Fermi level back.", "Only the nearest neighbours are listed, so longer bonds may be left out. HSE06 often makes so wide a gap too narrow, by a few tenths of an eV or, in the widest, by over 2 eV, so levels may lie further from one edge or both than is given, and one just inside the true gap may be missed. The edges' error also passes into the formation energies of charged states, and of those with a shallow or localised carrier."]}, "run_times": {"this_property": ["Our DFT code, r²SCAN single point (8 atoms, 96 k-points): 5 s on 4 vCPUs (AMD EPYC 9R45).", "Our DFT code, HSE06 single point with band energies (8 atoms, 108 k-points, bands at 1 k-point): 26 s on 16 vCPUs (AMD EPYC).", "Our DFT code, r²SCAN single point with band energies (8 atoms, 225 k-points, bands at 4 k-points): 7 s on 4 vCPUs (Intel Xeon 6975P-C).", "Our DFT code, r²SCAN DFPT Γ-point phonons, permittivity and Born charges with their ground state (8 atoms, 160 k-points, further k-points of its own for the field's response): 1.8 min on 4 vCPUs (AMD EPYC 9R45).", "pydefect, finite-size charge corrections, 9 runs: 2 to 3 s each on 4 vCPUs, summing to 21 s.", "Its runs, timed or not, include those on the perfect crystal, and any on an element, but not those behind its hull of competing phases."]}}